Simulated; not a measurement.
{"molecule": "MoMeF4", "what": "How tetrafluoro(methyl)molybdenum ionises, takes up an electron and breaks into ions, in the gas", "formula": "CH3F4Mo", "ligands": {"Me": "methyl"}, "about": "Each species is calculated as one molecule in vacuum, in its lowest form found. Molecules are chosen to fill series, and some have never been made.", "series": ["The ions of MoF4X, in the gas", "The ions of MoMe₅₋ₙFₙ, in the gas", "The ions of MoMeFₙ, in the gas", "Ions by the loss of X from MoF4X, in the gas", "Ions by the loss of Me from MoMeFₙ, in the gas", "Ions by the loss of F from MoF4X, in the gas", "Ions by the loss of F from MoMeFₙ, in the gas"], "method": {"program": "PySCF 2.15.1, with density fitting. Our own code converges most of its orbitals, by direct minimisation, moves the atoms, and does some of its sums in a faster order.", "structures": "Relaxed in ωB97X-D3(BJ) and def2-TZVP (def2-SVP on C and H past 12 atoms), with core potentials beyond Kr, and with diffuse s and p functions for an anion. Differences of its forces gave the harmonic vibrations. Hirshfeld's charges and spins rest on spherical, spin-restricted Hartree–Fock atoms in their ground configurations, with fractional fillings.", "search": "A neutral's shapes, conformers and spins were searched with the learned potential OrbMol-v2, and then with DFT. Each ion was relaxed in its likely spins, first in def2-SVP, from the neutral's structure, from forms that the potential proposed and, with up to 8 atoms, from stretched and bent ones. It's the lowest form that any start reached, even if its bonds changed. Other isomers weren't searched for, and may lie lower.", "energies": "Differences of single points on those structures, with all electrons and scalar relativity (X2C), in x2c-TZVPPall with diffuse s, p and d functions (on H, x2c-TZVPall with a diffuse s). Each electronic state is the lowest found in ωB97X-D3(BJ), and the other methods start from it. Open shells are unrestricted, and so is a singlet where that was found to lower it. The main method is ωB97M-V, whose VV10 term is added after convergence, and B2GP-PLYP is a double hybrid. Each species has the spin that is lowest in ωB97M-V, unless all three other functionals put another lower. PBE0, and r²SCAN more so, tend to spread a hole or an extra electron too widely, which makes such ions too stable. An anion counts only if it holds its electron, in ωB97M-V and at its own structure, since the energy of one that doesn't depends on the basis.", "CCSD(T)": "On BHandHLYP's determinant of the same state, in x2c-QZVPPall with diffuse s to f functions (on H, x2c-TZVPPall with diffuse s and p). The empty orbitals are cut to the natural ones with fillings over about 10⁻⁴, and MP2 adds the rest. The valence is correlated, with the outer core of groups 1 to 12 and the filled d shell of groups 13 and 14. It isn't extrapolated to a complete basis.", "shared_terms": "Every method's value includes the same spin–orbit shift, from two-component X2C with Boettger's screening, in a split-valence basis, with 30% exact and 70% non-collinear Slater exchange, whose spin part is scaled where a transition metal's spin would otherwise change. In tests that scaling itself lowered a state by up to 0.14 eV (2% of an ionisation energy), and which states had it isn't recorded. The shift can also miss much of a degenerate level's lowering, which matters most in small radicals of heavy metals. Adiabatic values and thresholds are for 0 K, with the same unscaled zero-point energies. Vertical ones have none. An affinity is positive where the anion lies below the neutral.", "neutrals_whose_search_was_refined_in_PBE0-D3(BJ)_in_dft": ["MoF4", "CH3"]}, "checks_against_measurements": ["On 24 measured vertical ionisation energies of transition metals' compounds (d⁰ and d¹⁰ halides and oxides, metallocenes and two carbonyls), ωB97M-V is off by a mean of 0.22 eV (2.3%), which passes the limit of 5% that was set beforehand, as do its trends. It had no case like this one, so this counts as unchecked.", "On 23 measured adiabatic ionisation energies of transition metals' compounds (small oxides, carbonyls, Cp compounds and three monofluorides), ωB97M-V is off by a mean of 0.22 eV (2.9%), which passes the limit of 5% that was set beforehand, as do its trends. It had no case like this one, so this counts as unchecked.", "On 36 measured adiabatic electron affinities of transition metals' compounds (mostly oxides and carbonyls, with only two halides), ωB97M-V is off by a mean of 0.20 eV (9.8%), which passes the limit of 12% that was set beforehand, as do its trends. It had no case like this one, so this counts as unchecked.", "On 14 measured vertical detachment energies (two thirds of them of metal halides' closed-shell anions), ωB97M-V is off by a mean of 0.13 eV (2.7%), but that is too few to judge. It gave no value for 1 more. Its mean signed error is -2.0%, and its largest is 0.22 eV. Its differences between related molecules are 17% off, and 5 of the 5 that are clearly not zero have the right sign. The other methods' mean errors are PBE0-D3(BJ) 11.1% on 14, r²SCAN-D4 15.0% on 14, B2GP-PLYP-D3(BJ) 5.4% on 14, CCSD(T) 1.2% on 14.", "On 16 measured thresholds of dissociative ionisation (of halomethanes, three hydrides and three carbonyls), ωB97M-V is off by a mean of 0.25 eV (2.1%), which passes the limit of 3% that was set beforehand, as do its trends. It had no case like this one, so this counts as unchecked.", "Vertical affinities and the other thresholds have no check of their own."], "check_of_the_search": "120 of these molecules, of up to 25 atoms, were drawn at random and calculated again from other starts, with twice the search. Of 63 main-group ones, 59 kept their ionisation energies and adiabatic affinity within 0.05 eV (about 0.5% of an ionisation energy), and in 1 a value changed by over 0.2 eV or only one search found the ion. Of 57 with a transition metal, 54 kept their ionisation energies and adiabatic affinity within 0.05 eV (about 0.5% of an ionisation energy), and in none a value changed by over 0.2 eV or only one search found the ion.", "check_in_a_second_code": "Psi4 1.11 repeated ωB97M-V's single points for 56 small molecules drawn at random, from its own first guess and with no search for the electronic state. Of 99 adiabatic ionisation energies and affinities, 88 agree within 0.02 eV (about 0.2% of an ionisation energy, or 1% of an affinity), and 9 differ by over 0.1 eV. In 8 of those Psi4's total energies are the higher, as they would be if it stopped in a higher state. The median difference is 0.3 meV. ", "doubts": ["Some of these results are doubtful; see the notes after them."], "ionisation": {"vertical_ionisation_energy": {"eV": {"ωB97M-V": 9.76, "PBE0-D3(BJ)": 9.63, "r²SCAN-D4": 9.19, "B2GP-PLYP-D3(BJ)": 9.52, "CCSD(T)": 9.62}, "agreement": "They agree on its sign, and span 0.57 eV (6% of ωB97M-V's).", "of_which_eV": {"spin–orbit": 0.0}}, "adiabatic_ionisation_energy": {"eV": {"ωB97M-V": 9.4, "PBE0-D3(BJ)": 9.27, "r²SCAN-D4": 8.97, "B2GP-PLYP-D3(BJ)": 9.24, "CCSD(T)": 9.3}, "agreement": "They agree on its sign, and span 0.43 eV (5% of ωB97M-V's).", "of_which_eV": {"zero-point": 0.04, "spin–orbit": 0.0}}, "the_ion's_relaxation_from_the_neutral's_structure_in_ωB97M-V_eV": -0.41, "the_orbital_that_is_emptied_in_ωB97M-V": {"percent_on": {"Mo 4d": 69, "F 2p": 23, "beyond the free atoms' filled and partly filled shells": 4}, "rms_radius_Å": 1.3, "without_that_electron_it_is_a": "singlet"}}, "attachment": {"vertical_electron_affinity": {"eV": {"ωB97M-V": 1.95, "PBE0-D3(BJ)": 1.86, "r²SCAN-D4": 1.54, "B2GP-PLYP-D3(BJ)": 1.87, "CCSD(T)": 1.96}, "agreement": "They agree on its sign, and span 0.42 eV (22% of ωB97M-V's).", "of_which_eV": {"spin–orbit": 0.01}}, "adiabatic_electron_affinity": {"eV": {"ωB97M-V": 2.83, "PBE0-D3(BJ)": 2.67, "r²SCAN-D4": 2.47, "B2GP-PLYP-D3(BJ)": 2.75, "CCSD(T)": 2.85}, "agreement": "They agree on its sign, and span 0.38 eV (13% of ωB97M-V's).", "of_which_eV": {"zero-point": 0.05, "spin–orbit": 0.0}}, "anion's_vertical_detachment_energy": {"eV": {"ωB97M-V": 3.49, "PBE0-D3(BJ)": 3.37, "r²SCAN-D4": 3.01, "B2GP-PLYP-D3(BJ)": 3.38, "CCSD(T)": 3.47}, "agreement": "They agree on its sign, and span 0.48 eV (14% of ωB97M-V's).", "of_which_eV": {"spin–orbit": -0.03}}, "the_ion's_relaxation_from_the_neutral's_structure_in_ωB97M-V_eV": -0.83, "the_extra_electron's_orbital_in_the_relaxed_anion_in_ωB97M-V": {"percent_on": {"Mo 4d": 75, "F 2p": 18, "beyond the free atoms' filled and partly filled shells": 4}, "rms_radius_Å": 1.3, "without_that_electron_it_is_a": "doublet"}}, "breaking": {"a_threshold_is": "The least energy that an electron has to bring, for two parts at rest in their lowest forms. An ion can appear later than that, since no barrier or rate of breaking is calculated, and attachment happens only at the molecule's resonances, which aren't calculated either. A negative threshold means that the step gives out energy. To break a bond into neutrals or an ion pair, an electron usually has to excite the molecule first, which can take several eV more than the energy given. Only the breaks that are listed were calculated, and another, such as one within a ligand or the loss of H2 or HX, may need less.", "breaks": [{"parts": [{"species": "MoF4", "name": "molybdenum tetrafluoride", "spins": {"MoF4": "triplet", "MoF4⁺": "doublet", "MoF4⁻": "quartet"}, "in_ωB97M-V_eV": {"adiabatic ionisation energy": 9.56, "adiabatic electron affinity": 2.45}}, {"species": "CH3", "name": "methyl radical", "spins": {"CH3": "doublet", "CH3⁺": "singlet", "CH3⁻": "singlet"}, "in_ωB97M-V_eV": {"adiabatic ionisation energy": 9.74, "adiabatic electron affinity": 0.05}}], "thresholds": [{"bond dissociation energy at 0 K": "MoMeF4 → MoF4 + CH3", "eV": {"ωB97M-V": 1.82, "PBE0-D3(BJ)": 1.82, "r²SCAN-D4": 1.94, "B2GP-PLYP-D3(BJ)": 1.85, "CCSD(T)": 1.9}, "agreement": "They agree on its sign, and span 0.12 eV (7% of ωB97M-V's).", "of_which_eV": {"zero-point": -0.21, "spin–orbit": 0.0}}, {"dissociative ionisation": "e⁻ + MoMeF4 → MoF4⁺ + CH3 + 2 e⁻", "eV": {"ωB97M-V": 11.38, "PBE0-D3(BJ)": 11.3, "r²SCAN-D4": 11.13, "B2GP-PLYP-D3(BJ)": 11.31, "CCSD(T)": 11.42}, "agreement": "They agree on its sign, and span 0.29 eV (3% of ωB97M-V's).", "of_which_eV": {"zero-point": -0.16, "spin–orbit": 0.0}, "dissociation_energy_of_MoMeF4⁺_into_these_in_ωB97M-V_eV": 1.99}, {"dissociative ionisation": "e⁻ + MoMeF4 → MoF4 + CH3⁺ + 2 e⁻", "eV": {"ωB97M-V": 11.56, "PBE0-D3(BJ)": 11.81, "r²SCAN-D4": 12.09, "B2GP-PLYP-D3(BJ)": 11.62, "CCSD(T)": 11.7}, "agreement": "They agree on its sign, and span 0.53 eV (5% of ωB97M-V's).", "of_which_eV": {"zero-point": -0.17, "spin–orbit": 0.0}, "dissociation_energy_of_MoMeF4⁺_into_these_in_ωB97M-V_eV": 2.16}, {"dissociative attachment": "e⁻ + MoMeF4 → MoF4⁻ + CH3", "eV": {"ωB97M-V": -0.63, "PBE0-D3(BJ)": -0.51, "r²SCAN-D4": -0.29, "B2GP-PLYP-D3(BJ)": -0.55, "CCSD(T)": -0.64}, "agreement": "They agree on its sign, and span 0.35 eV (56% of ωB97M-V's).", "of_which_eV": {"zero-point": -0.22, "spin–orbit": 0.0}, "dissociation_energy_of_MoMeF4⁻_into_these_in_ωB97M-V_eV": 2.2}, {"dissociative attachment": "e⁻ + MoMeF4 → MoF4 + CH3⁻", "eV": {"ωB97M-V": 1.77, "PBE0-D3(BJ)": 1.89, "r²SCAN-D4": 2.07, "B2GP-PLYP-D3(BJ)": 1.9, "CCSD(T)": 1.84}, "agreement": "They agree on its sign, and span 0.30 eV (17% of ωB97M-V's).", "of_which_eV": {"zero-point": -0.24, "spin–orbit": 0.0}, "dissociation_energy_of_MoMeF4⁻_into_these_in_ωB97M-V_eV": 4.6}, {"ion pair": "e⁻ + MoMeF4 → MoF4⁻ + CH3⁺ + e⁻", "eV": {"ωB97M-V": 9.11, "PBE0-D3(BJ)": 9.48, "r²SCAN-D4": 9.87, "B2GP-PLYP-D3(BJ)": 9.23, "CCSD(T)": 9.16}, "agreement": "They agree on its sign, and span 0.76 eV (8% of ωB97M-V's).", "of_which_eV": {"zero-point": -0.18, "spin–orbit": 0.0}}]}, {"parts": [{"species": "MoMeF3", "name": "trifluoro(methyl)molybdenum", "spins": {"MoMeF3": "triplet", "MoMeF3⁺": "doublet", "MoMeF3⁻": "quartet"}, "in_ωB97M-V_eV": {"adiabatic ionisation energy": 8.81, "adiabatic electron affinity": 1.35}}, {"species": "F", "name": "fluorine atom", "spins": {"F": "doublet", "F⁺": "triplet", "F⁻": "singlet"}, "in_ωB97M-V_eV": {"adiabatic ionisation energy": 17.43, "adiabatic electron affinity": 3.34}}], "thresholds": [{"bond dissociation energy at 0 K": "MoMeF4 → MoMeF3 + F", "eV": {"ωB97M-V": 4.06, "PBE0-D3(BJ)": 4.0, "r²SCAN-D4": 4.38, "B2GP-PLYP-D3(BJ)": 4.1, "CCSD(T)": 4.11}, "agreement": "They agree on its sign, and span 0.38 eV (9% of ωB97M-V's).", "of_which_eV": {"zero-point": -0.09, "spin–orbit": 0.0}}, {"dissociative ionisation": "e⁻ + MoMeF4 → MoMeF3⁺ + F + 2 e⁻", "eV": {"ωB97M-V": 12.86, "PBE0-D3(BJ)": 12.74, "r²SCAN-D4": 12.9, "B2GP-PLYP-D3(BJ)": 12.84, "CCSD(T)": 12.92}, "agreement": "They agree on its sign, and span 0.18 eV (1% of ωB97M-V's).", "of_which_eV": {"zero-point": -0.08, "spin–orbit": 0.0}, "dissociation_energy_of_MoMeF4⁺_into_these_in_ωB97M-V_eV": 3.47}, {"dissociative ionisation": "e⁻ + MoMeF4 → MoMeF3 + F⁺ + 2 e⁻", "eV": {"ωB97M-V": 21.49, "PBE0-D3(BJ)": 21.43, "r²SCAN-D4": 21.9, "B2GP-PLYP-D3(BJ)": 21.47, "CCSD(T)": 21.43}, "agreement": "They agree on its sign, and span 0.47 eV (2% of ωB97M-V's).", "of_which_eV": {"zero-point": -0.09, "spin–orbit": 0.0}, "dissociation_energy_of_MoMeF4⁺_into_these_in_ωB97M-V_eV": 12.09}, {"dissociative attachment": "e⁻ + MoMeF4 → MoMeF3⁻ + F", "eV": {"ωB97M-V": 2.7, "PBE0-D3(BJ)": 2.76, "r²SCAN-D4": 3.23, "B2GP-PLYP-D3(BJ)": 2.81, "CCSD(T)": 2.73}, "agreement": "They agree on its sign, and span 0.53 eV (20% of ωB97M-V's).", "of_which_eV": {"zero-point": -0.15, "spin–orbit": 0.0}, "dissociation_energy_of_MoMeF4⁻_into_these_in_ωB97M-V_eV": 5.53}, {"dissociative attachment": "e⁻ + MoMeF4 → MoMeF3 + F⁻", "eV": {"ωB97M-V": 0.72, "PBE0-D3(BJ)": 0.78, "r²SCAN-D4": 1.09, "B2GP-PLYP-D3(BJ)": 0.74, "CCSD(T)": 0.76}, "agreement": "They agree on its sign, and span 0.37 eV (51% of ωB97M-V's).", "of_which_eV": {"zero-point": -0.09, "spin–orbit": 0.0}, "dissociation_energy_of_MoMeF4⁻_into_these_in_ωB97M-V_eV": 3.55}, {"ion pair": "e⁻ + MoMeF4 → MoMeF3⁺ + F⁻ + e⁻", "eV": {"ωB97M-V": 9.53, "PBE0-D3(BJ)": 9.52, "r²SCAN-D4": 9.61, "B2GP-PLYP-D3(BJ)": 9.49, "CCSD(T)": 9.58}, "agreement": "They agree on its sign, and span 0.12 eV (1% of ωB97M-V's).", "of_which_eV": {"zero-point": -0.08, "spin–orbit": 0.0}}]}], "notes": ["In ωB97M-V the lowest dissociative ionisation here is e⁻ + MoMeF4 → MoF4⁺ + CH3 + 2 e⁻, at 11.38 eV. It's the lowest in the other methods too.", "In ωB97M-V the lowest dissociative attachment here is e⁻ + MoMeF4 → MoF4⁻ + CH3, at -0.63 eV. It's the lowest in the other methods too."]}, "structures": [{"species": "MoMeF4", "spin": "doublet", "⟨S²⟩_in_ωB97M-V": 0.75, "starts_relaxed": {"by the learned potential": 16, "by DFT": 1}, "in_ωB97X-D3(BJ)": {"parts": [{"part": "Mo", "count": 1, "Hirshfeld_charge_e": 0.97, "Hirshfeld_spin": 0.81}, {"part": "Me", "count": 1, "distances_Å": {"Mo–C": 2.052}, "Hirshfeld_charge_e": -0.02, "Hirshfeld_spin": 0.02}, {"part": "F", "count": 2, "distances_Å": {"Mo–F": 1.881}, "Hirshfeld_charge_e": -0.28, "Hirshfeld_spin": 0.08}, {"part": "F", "count": 2, "distances_Å": {"Mo–F": 1.808}, "Hirshfeld_charge_e": -0.2, "Hirshfeld_spin": 0.0}], "angles_degrees": {"C–Mo–F": [89, 90, 111], "F–Mo–F": [90, 91, 138, 179]}, "zero_point_energy_eV": 1.229, "atoms_Å": "Mo 0.000 0.000 0.000; C -0.027 0.291 -2.031; H 0.243 1.319 -2.269; H 0.762 -0.384 -2.388; H -0.986 -0.013 -2.450; F -1.306 -1.340 -0.189; F 1.219 -1.254 0.459; F 1.320 1.332 0.148; F -1.197 1.073 0.825"}}, {"species": "MoMeF4⁺", "spin": "singlet", "spins_relaxed": ["singlet", "triplet"], "electronic_energies_of_other_low_spins_over_this_one_eV": {"triplet": {"ωB97M-V": -0.01, "PBE0-D3(BJ)": 0.25, "r²SCAN-D4": 0.78, "B2GP-PLYP-D3(BJ)": 0.29}}, "starts_relaxed": {"by the learned potential": 40, "by DFT": 6}, "in_ωB97X-D3(BJ)": {"parts": [{"part": "Mo", "count": 1, "Hirshfeld_charge_e": 1.24}, {"part": "Me", "count": 1, "distances_Å": {"Mo–C": 2.07}, "Hirshfeld_charge_e": 0.17}, {"part": "F", "count": 2, "distances_Å": {"Mo–F": 1.77}, "Hirshfeld_charge_e": -0.1}, {"part": "F", "count": 2, "distances_Å": {"Mo–F": 1.794}, "Hirshfeld_charge_e": -0.11}], "angles_degrees": {"C–Mo–F": [82, 116, 117], "F–Mo–F": [92, 93, 95, 127, 164]}, "zero_point_energy_eV": 1.271, "atoms_Å": "Mo 0.000 0.000 0.000; C 1.181 1.517 -0.768; H 0.968 1.429 -1.845; H 2.225 1.298 -0.552; H 0.825 2.468 -0.374; F -0.908 -0.956 -1.181; F 1.493 -0.960 -0.254; F -1.235 1.301 0.009; F -0.006 -0.210 1.755"}}, {"species": "MoMeF4⁻", "spin": "triplet", "⟨S²⟩_in_ωB97M-V": 2.01, "spins_relaxed": ["singlet", "triplet"], "electronic_energies_of_other_low_spins_over_this_one_eV": {"singlet": {"ωB97M-V": 0.39, "PBE0-D3(BJ)": 0.41, "r²SCAN-D4": 0.44, "B2GP-PLYP-D3(BJ)": 0.42, "note": "This is a mixture of spins (⟨S²⟩ is 1.00 in ωB97M-V), so the pure singlet's gap may differ much. It's probably about twice as large."}}, "starts_relaxed": {"by the learned potential": 40, "by DFT": 4}, "in_ωB97X-D3(BJ)": {"parts": [{"part": "Mo", "count": 1, "Hirshfeld_charge_e": 0.68, "Hirshfeld_spin": 1.69}, {"part": "Me", "count": 1, "distances_Å": {"Mo–C": 2.1}, "Hirshfeld_charge_e": -0.24, "Hirshfeld_spin": 0.06}, {"part": "F", "count": 4, "distances_Å": {"Mo–F": 1.93}, "Hirshfeld_charge_e": -0.36, "Hirshfeld_spin": 0.06}], "angles_degrees": {"C–Mo–F": [94, 95, 96], "F–Mo–F": [89, 90, 170]}, "zero_point_energy_eV": 1.177, "atoms_Å": "Mo 0.000 0.000 0.000; C -0.264 0.538 -2.013; H -0.178 1.624 -2.112; H 0.504 0.054 -2.624; H -1.254 0.217 -2.350; F -1.370 -1.360 0.004; F 1.321 -1.366 -0.342; F 1.418 1.271 0.317; F -1.285 1.279 0.664"}}], "notes_on_the_results": {"doubts": ["The triplet of MoMeF4⁺ lies too close to its singlet to be sure of its spin."]}, "run_times": ["search over shapes, conformers and spins, with the learned potential OrbMol-v2, 2 runs (8 to 9 atoms): 14 to 18 s each on 4 vCPUs (AMD EPYC, Intel Xeon).", "ωB97X-D3(BJ) relaxations of a neutral species, with its vibrations, and its single points in four functionals and with spin–orbit coupling, and its ions at that structure, its Hartree–Fock orbitals and its dipole in small fields, in PySCF (9 atoms): 868 s on 8 vCPUs (AMD EPYC).", "CCSD(T) in a quadruple-zeta basis, in PySCF, 6 runs (9 atoms): 290 to 2,049 s each on 32 vCPUs (AMD EPYC, Intel Xeon).", "search over the ions' shapes, conformers and spins, with the learned potential OrbMol-v2, 4 runs (4 to 9 atoms): 24 to 46 s each on 4 vCPUs (AMD EPYC, Intel Xeon).", "ωB97X-D3(BJ) relaxations of a cation, with its vibrations, and its single points in four functionals and with spin–orbit coupling, in PySCF (9 atoms): 870 s on 8 vCPUs (Intel Xeon).", "ωB97X-D3(BJ) relaxations of an anion, with its vibrations, and its single points in four functionals and with spin–orbit coupling, in PySCF (9 atoms): 999 s on 8 vCPUs (AMD EPYC).", "ωB97X-D3(BJ) relaxations of a neutral species, with its vibrations, and its single points in four functionals and with spin–orbit coupling, and its ions at that structure, its Hartree–Fock orbitals and its dipole in small fields, in PySCF, 4 runs (1 to 8 atoms): 14 to 2,069 s each on 4 vCPUs (AMD EPYC).", "CCSD(T) in a quadruple-zeta basis, in PySCF, 12 runs (5 to 8 atoms): 572 to 1,846 s each on 16 vCPUs (AMD EPYC, Intel Xeon).", "ωB97X-D3(BJ) relaxations of a cation, with its vibrations, and its single points in four functionals and with spin–orbit coupling, in PySCF, 4 runs (1 to 8 atoms): 10 to 796 s each on 4 vCPUs (AMD EPYC, Intel Xeon).", "ωB97X-D3(BJ) relaxations of an anion, with its vibrations, and its single points in four functionals and with spin–orbit coupling, in PySCF, 4 runs (1 to 8 atoms): 13 to 1,633 s each on 4 vCPUs (AMD EPYC, Intel Xeon).", "CCSD(T) in a quadruple-zeta basis, in PySCF, 6 runs (1 to 4 atoms): 7 to 14 s each on 4 vCPUs (AMD EPYC)."]}